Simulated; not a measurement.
{"material": "C49-TiSi₂ on In₂AsP(001)", "family": "semiconductors under one contact", "design": {"semiconductor": "In2AsP", "face": "(001)", "contact": "C49-TiSi2"}, "name": "C49-TiSi₂ on In₂AsP(001)", "semiconductor": "In2AsP", "semiconductor_face": "(001)", "contact": "C49-TiSi2", "contact_structure": "C49", "contact_space_group": "Cmcm", "spin": "none, so any magnetic order is left out", "terminating_element": null, "segregated_element": null, "method": "Periodic cells of alternating semiconductor and contact, each with two interfaces and its own orientation of the contact, which takes the strain. The learned potential PET-MAD chose each cell's endings and arrangement. Our DFT code then relaxed all but the semiconductor's middle in r²SCAN (PAW, 480 eV). A barrier joins r²SCAN's Fermi level to the bulk's HSE06 band edges through the electrostatic potential in that middle, with spin–orbit coupling in the valence edge. It and the interface energy are means of the cell's two interfaces. The interface energy is against the bulk semiconductor and the strained contact, whose strain energy is the learned potential's, at the chemical potentials given, which are in the middle of any range that is left free, and against the pure element for any added atoms. That with no reservoir has each cell at the potentials that favour it least, of those that the two crystals allow with the difference between the two mixed elements held as given. A relaxation has settled once its forces are under 0.12 eV/Å and the next step promises under 0.03 eV, or once they are under 0.35 eV/Å and two steps have gained under 0.03 eV.", "check_against_measurements": {"summary": "The calculated electron barriers were compared with 84 published values, for cleanly laid metals and a few silicides on 16 semiconductors, and their difference between two semiconductors under one contact was 0.42 eV off (root mean square), or 0.38 eV without two partly finished cases. Diamond, SiC, GaN and ZnO were then set aside, as their barriers had been 0.6 to 1.2 eV off in separate checks of changing the contact, and on the other eleven it was 0.30 eV off, against 0.58 eV for predicting none, with barriers that were 0.16 eV too low on average, and nearly 0.4 eV on ZnS, ZnTe and CdTe. The difference between two contacts on one III–V crystal was worse than predicting none, and so was that between two nitrides or other such compounds on Si or Ge. On Ge, counting a later comparison, six of the seven contacts that were calculated under 0.35 eV measure 0.49 to 0.60. The ordered alloys, InAs, GaSb, AlSb, AlP, BP, BAs, BeTe, CdSe, the polar faces of CdS, compound contacts on any of these but Si and Ge, hole barriers, interface energies and the effect of changing the face are unchecked.", "properties": {"electron barrier": {"bar": "missed, with an error in a change of 0.42 eV, against a bar of 0.40 and 1.50 for predicting no change, once two partly finished cases are counted", "least_change_taken_as_resolved": "0.45 eV"}}, "failed": {"a barrier's change between two contacts on one III–V crystal": "an error in a change of 0.22 eV, against a bar of 0.40 and 0.17 for predicting no change", "a barrier's change between two nitrides or other such compounds on Si or Ge": "an error in a change of 0.36 eV, against a bar of 0.40 and 0.26 for predicting no change"}}, "notes": ["arsenic's chemical potential is against its layers as r²SCAN relaxed them, which lie much further apart than in grey arsenic", "every interface is clean and at 0 K; the search lets the outer 3 to 4 Å of each crystal mix, which for a reactive metal can take up most or all of the contact, as that may be only 11 Å thick", "the search is short and can miss the lowest arrangement, and the barriers have no image lowering or band bending", "the k-mesh is shifted to leave out the zone's centre, so states at a band's very edge aren't sampled; a negative barrier means that the Fermi level lies in the band, and its size is rough", "VASP supplied the band edges' small steps from the k-mesh to the true extrema, and the spin–orbit shift", "the two mixed elements' chemical potentials differ as the energies of formation of InAs and InP do, or as nearly as the contact allows", "In₂AsP is an ordered crystal, which stands for the alloy with equal parts"], "caution": "Some of these results are doubtful; see the notes after them.", "electron_barrier_eV": -0.02, "hole_barrier_eV": 0.78, "hse06_band_gap_eV": 0.75, "interface_energy_J_per_m2": 0.48, "interface_energy_with_no_reservoir_J_per_m2": 1.3, "values_are": "means over the cells", "cells_without_a_result": 0, "barrier_standard_error_eV": 0.1, "barrier_standard_error_is": "from the 0.14 eV by which such a contact's cells usually scatter", "chemical_potentials_against_the_elements_eV": {"In": -0.37, "As": -0.39, "P": -0.37, "Ti": -0.83, "Si": -0.41}, "cells": [{"contact_face": "(010)", "contact_strains_percent": [-4.8, -5.8], "area_angstrom2": 90.2, "formula": "As26In45P28Si48Ti32", "electron_barrier_eV": 0.06, "hole_barrier_eV": 0.69, "interface_energy_J_per_m2": 0.17, "k_mesh": [4, 4, 1], "largest_force_eV_per_angstrom": 0.071, "relaxation_settled": true, "thickest_mixed_layer_angstrom": 0.0, "contact_atoms": 80, "contact_atoms_over_3.6_angstrom_from_the_semiconductors": 32, "structure_from_the_learned_potential": {"lattice_angstrom": [[-8.495, 4.248, 0.0], [-4.247, -8.496, 0.0], [-0.918, 4.784, 40.9]], "species": ["Si", "Si", "Si", "Si", "Si", "Si", "Si", "Si", "Si", "Si", "Si", "Si", "Si", "Si", "Si", "Si", "Ti", "Ti", "Ti", "Ti", "Ti", "Ti", "Ti", "Ti", "P", "P", "P", "P", "P", "As", "P", "In", "In", "In", "In", "In", "As", "As", "As", "As", "As", "In", "In", "In", "In", "In", "P", "P", "P", "P", "P", "In", "In", "In", "In", "In", "As", "As", "As", "As", "As", "In", "In", "In", "In", "In", "P", "P", "P", "P", "P", "In", "In", "In", "In", "In", "As", "As", "As", "As", "As", "In", "In", "In", "In", "In", "P", "P", "P", "P", "P", "In", "In", "In", "In", "In", "As", "As", "As", "As", "As", "In", "In", "In", "In", "In", "P", "P", "P", "P", "P", "In", "In", "In", "In", "In", "As", "As", "As", "As", "As", "P", "P", "Ti", "Ti", "Ti", "Ti", "Ti", "Ti", "Ti", "Ti", "Si", "Si", "Si", "Si", "Si", "Si", "Si", "Si", "Si", "Si", "Si", "Si", "Si", "Si", "Si", "Si", "Ti", "Ti", "Ti", "Ti", "Ti", "Ti", "Ti", "Ti", "Si", "Si", "Si", "Si", "Si", "Si", "Si", "Si", "Si", "Si", "Si", "Si", "Si", "Si", "Si", "Si", "Ti", "Ti", "Ti", "Ti", "Ti", "Ti", "Ti", "Ti"], "cartesian_positions_angstrom": [[-7.223, -5.053, -16.962], [-10.413, -0.805, -16.96], [-9.355, 1.327, -16.958], [-9.352, -3.994, -16.958], [-5.096, -6.11, -16.957], [-8.287, 3.446, -16.954], [-11.467, -2.931, -16.95], [-4.041, -3.982, -16.941], [-8.292, -1.867, -16.942], [-6.164, -2.919, -16.934], [-6.172, 2.381, -16.93], [-7.234, 0.265, -16.925], [-1.928, 0.263, -16.918], [-2.99, -1.847, -16.905], [-4.048, 1.317, -16.893], [-5.104, -0.792, -16.859], [-1.328, -1.357, -14.962], [-7.784, -3.498, -14.945], [-6.666, -6.575, -14.94], [-3.49, -5.58, -14.931], [-10.941, -4.51, -14.93], [-8.856, -0.264, -14.923], [-5.699, 0.835, -14.889], [-4.577, -2.452, -14.858], [-2.436, -3.414, -14.217], [-5.613, -4.539, -14.163], [-4.642, -7.701, -14.087], [-8.776, -5.664, -14.01], [-9.833, -2.416, -13.964], [-6.755, -1.349, -13.967], [-7.814, 1.883, -13.882], [-4.148, -0.396, -12.484], [-8.589, -4.025, -12.005], [-4.308, -3.477, -12.004], [-8.36, 0.034, -11.976], [-8.464, 3.929, -11.87], [-2.222, -0.08, -10.575], [-2.133, -4.222, -10.583], [-6.153, -0.001, -10.567], [-6.403, -4.192, -10.506], [-10.614, -4.267, -10.393], [-6.351, 2.046, -8.924], [-10.636, -2.058, -8.94], [-6.374, -6.394, -9.004], [-6.376, -2.081, -8.938], [-2.126, -2.147, -8.938], [-8.495, -6.372, -7.501], [-8.495, -2.124, -7.501], [-4.247, -6.372, -7.501], [-4.247, -2.124, -7.501], [-8.495, 2.124, -7.501], [-8.495, -4.248, -6.048], [-8.495, 0.0, -6.048], [-4.247, -4.248, -6.048], [-4.247, 0.0, -6.048], [0.0, 0.0, -6.048], [-10.618, -4.248, -4.501], [-10.618, 0.0, -4.501], [-6.371, -4.248, -4.501], [-6.371, 0.0, -4.501], [-2.124, 0.0, -4.501], [-6.371, 2.124, -2.952], [-10.618, -2.124, -2.952], [-6.371, -6.372, -2.952], [-6.371, -2.124, -2.952], [-2.124, -2.124, -2.952], [-8.495, -6.372, -1.5], [-8.495, -2.124, -1.5], [-4.247, -6.372, -1.5], [-4.247, -2.124, -1.5], [-8.495, 2.124, -1.5], [-8.495, -4.248, -0.047], [-8.495, 0.0, -0.047], [-4.247, -4.248, -0.047], [-4.247, 0.0, -0.047], [0.0, 0.0, -0.047], [-10.618, -4.248, 1.5], [-10.618, 0.0, 1.5], [-6.371, -4.248, 1.5], [-6.371, 0.0, 1.5], [-2.124, 0.0, 1.5], [-6.371, 2.124, 3.048], [-10.618, -2.124, 3.048], [-6.371, -6.372, 3.048], [-6.371, -2.124, 3.048], [-2.124, -2.124, 3.048], [-8.495, -6.372, 4.501], [-8.495, -2.124, 4.501], [-4.247, -6.372, 4.501], [-4.247, -2.124, 4.501], [-8.495, 2.124, 4.501], [-8.495, -4.248, 5.954], [-8.495, 0.0, 5.954], [-4.247, -4.248, 5.954], [-4.247, 0.0, 5.954], [0.0, 0.0, 5.954], [-10.618, -4.248, 7.501], [-10.618, 0.0, 7.501], [-6.371, -4.248, 7.501], [-6.371, 0.0, 7.501], [-2.124, 0.0, 7.501], [-6.413, 2.124, 9.018], [-10.622, -2.119, 9.04], [-6.36, -6.376, 9.093], [-6.441, -2.141, 9.028], [-2.022, -2.109, 9.032], [-4.228, -2.161, 10.365], [-4.314, 2.111, 10.48], [-8.455, 2.279, 10.573], [-8.524, -2.114, 10.559], [-4.196, -6.452, 10.585], [-4.038, -4.225, 11.806], [-4.426, -0.087, 11.817], [-9.251, -4.248, 11.9], [-8.386, 0.096, 11.929], [-12.322, -4.182, 12.369], [-1.84, -3.504, 13.752], [-6.025, -1.273, 13.813], [-2.69, -0.211, 13.823], [-7.079, 1.817, 13.983], [-8.108, -5.553, 14.016], [-4.958, -4.569, 14.111], [-9.265, -2.381, 14.228], [-10.266, -4.491, 14.878], [-0.722, -1.384, 14.913], [-8.179, -0.295, 14.926], [-3.906, -2.402, 14.942], [-4.941, 0.794, 14.944], [-7.09, -3.417, 14.948], [-6.036, -6.601, 14.961], [-2.832, -5.543, 14.992], [-7.626, 3.451, 16.896], [-1.236, 0.264, 16.901], [-2.302, -1.861, 16.93], [-10.823, -2.928, 16.929], [-8.685, 1.32, 16.935], [-5.496, 2.396, 16.932], [-4.423, -0.79, 16.941], [-6.551, 0.265, 16.942], [-8.688, -3.977, 16.947], [-4.435, -6.11, 16.955], [-3.361, 1.337, 16.951], [-5.49, -2.905, 16.959], [-6.558, -5.03, 16.959], [-3.37, -3.973, 16.964], [-7.616, -1.851, 16.962], [-9.752, -0.798, 16.97], [-8.155, -5.569, 18.968], [-3.908, -7.707, 18.963], [-7.085, 1.855, 18.953], [-6.023, -1.323, 18.975], [-2.834, -0.264, 18.965], [-1.774, -3.449, 18.982], [-9.212, -2.394, 18.962], [-4.969, -4.505, 18.98], [-10.281, -4.516, 19.631], [-6.03, -6.633, 19.634], [-0.712, -1.33, 19.631], [-8.148, -0.269, 19.648], [-4.961, 0.801, 19.638], [-3.899, -2.383, 19.635], [-2.843, -5.582, 19.616], [-7.094, -3.448, 19.653], [-5.495, 2.397, 21.276], [-1.246, 0.265, 21.266], [-8.674, 1.331, 21.276], [-7.618, -1.859, 21.294], [-4.427, -0.794, 21.272], [-3.367, -3.987, 21.257], [-10.804, -2.922, 21.27], [-6.562, -5.045, 21.289], [-7.615, 3.456, 21.963], [-3.374, 1.331, 21.953], [-2.304, -1.862, 21.936], [-9.742, -0.801, 21.942], [-6.548, 0.271, 21.943], [-5.489, -2.92, 21.94], [-4.428, -6.108, 21.932], [-8.688, -3.979, 21.963]]}, "structure_relaxed_in_r2scan": {"lattice_angstrom": [[-8.495, 4.248, 0.0], [-4.247, -8.496, 0.0], [-0.924, 4.784, 41.031]], "species": ["Si", "Si", "Si", "Si", "Si", "Si", "Si", "Si", "Si", "Si", "Si", "Si", "Si", "Si", "Si", "Si", "Ti", "Ti", "Ti", "Ti", "Ti", "Ti", "Ti", "Ti", "P", "P", "P", "P", "P", "As", "P", "In", "In", "In", "In", "In", "As", "As", "As", "As", "As", "In", "In", "In", "In", "In", "P", "P", "P", "P", "P", "In", "In", "In", "In", "In", "As", "As", "As", "As", "As", "In", "In", "In", "In", "In", "P", "P", "P", "P", "P", "In", "In", "In", "In", "In", "As", "As", "As", "As", "As", "In", "In", "In", "In", "In", "P", "P", "P", "P", "P", "In", "In", "In", "In", "In", "As", "As", "As", "As", "As", "In", "In", "In", "In", "In", "P", "P", "P", "P", "P", "In", "In", "In", "In", "In", "As", "As", "As", "As", "As", "P", "P", "Ti", "Ti", "Ti", "Ti", "Ti", "Ti", "Ti", "Ti", "Si", "Si", "Si", "Si", "Si", "Si", "Si", "Si", "Si", "Si", "Si", "Si", "Si", "Si", "Si", "Si", "Ti", "Ti", "Ti", "Ti", "Ti", "Ti", "Ti", "Ti", "Si", "Si", "Si", "Si", "Si", "Si", "Si", "Si", "Si", "Si", "Si", "Si", "Si", "Si", "Si", "Si", "Ti", "Ti", "Ti", "Ti", "Ti", "Ti", "Ti", "Ti"], "cartesian_positions_angstrom": [[-7.221, -5.057, -16.999], [-10.406, -0.806, -16.998], [-9.351, 1.326, -17.004], [-9.344, -3.995, -16.992], [-5.089, -6.111, -16.986], [-8.286, 3.447, -16.995], [-11.462, -2.925, -16.989], [-4.031, -3.983, -16.987], [-8.284, -1.867, -16.983], [-6.157, -2.922, -16.966], [-6.165, 2.379, -16.985], [-7.23, 0.262, -16.968], [-1.924, 0.264, -16.968], [-2.987, -1.849, -16.949], [-4.046, 1.314, -16.924], [-5.103, -0.8, -16.906], [-1.318, -1.361, -14.975], [-7.774, -3.495, -14.959], [-6.66, -6.568, -14.932], [-3.474, -5.58, -14.942], [-10.94, -4.519, -14.962], [-8.853, -0.265, -14.95], [-5.71, 0.853, -14.897], [-4.58, -2.461, -14.872], [-2.425, -3.399, -14.147], [-5.587, -4.546, -14.13], [-4.618, -7.722, -14.102], [-8.786, -5.643, -14.034], [-9.827, -2.438, -14.023], [-6.772, -1.332, -13.92], [-7.806, 1.881, -13.918], [-4.145, -0.467, -12.472], [-8.582, -4.009, -12.019], [-4.316, -3.46, -11.966], [-8.369, 0.013, -11.983], [-8.484, 3.978, -11.851], [-2.235, -0.071, -10.546], [-2.145, -4.248, -10.573], [-6.157, 0.012, -10.561], [-6.414, -4.204, -10.486], [-10.609, -4.264, -10.396], [-6.349, 2.048, -8.927], [-10.636, -2.065, -8.934], [-6.374, -6.392, -8.992], [-6.376, -2.076, -8.948], [-2.124, -2.162, -8.945], [-8.495, -6.372, -7.501], [-8.495, -2.124, -7.501], [-4.247, -6.372, -7.501], [-4.247, -2.124, -7.501], [-8.495, 2.124, -7.501], [-8.495, -4.248, -6.048], [-8.495, 0.0, -6.048], [-4.247, -4.248, -6.048], [-4.247, 0.0, -6.048], [0.0, 0.0, -6.048], [-10.618, -4.248, -4.501], [-10.618, 0.0, -4.501], [-6.371, -4.248, -4.501], [-6.371, 0.0, -4.501], [-2.124, 0.0, -4.501], [-6.371, 2.124, -2.952], [-10.618, -2.124, -2.952], [-6.371, -6.372, -2.952], [-6.371, -2.124, -2.952], [-2.124, -2.124, -2.952], [-8.495, -6.372, -1.5], [-8.495, -2.124, -1.5], [-4.247, -6.372, -1.5], [-4.247, -2.124, -1.5], [-8.495, 2.124, -1.5], [-8.495, -4.248, -0.047], [-8.495, 0.0, -0.047], [-4.247, -4.248, -0.047], [-4.247, 0.0, -0.047], [0.0, 0.0, -0.047], [-10.618, -4.248, 1.5], [-10.618, 0.0, 1.5], [-6.371, -4.248, 1.5], [-6.371, 0.0, 1.5], [-2.124, 0.0, 1.5], [-6.371, 2.124, 3.048], [-10.618, -2.124, 3.048], [-6.371, -6.372, 3.048], [-6.371, -2.124, 3.048], [-2.124, -2.124, 3.048], [-8.495, -6.372, 4.501], [-8.495, -2.124, 4.501], [-4.247, -6.372, 4.501], [-4.247, -2.124, 4.501], [-8.495, 2.124, 4.501], [-8.495, -4.248, 5.954], [-8.495, 0.0, 5.954], [-4.247, -4.248, 5.954], [-4.247, 0.0, 5.954], [0.0, 0.0, 5.954], [-10.618, -4.248, 7.501], [-10.618, 0.0, 7.501], [-6.371, -4.248, 7.501], [-6.371, 0.0, 7.501], [-2.124, 0.0, 7.501], [-6.424, 2.122, 9.029], [-10.607, -2.117, 9.042], [-6.357, -6.377, 9.088], [-6.431, -2.141, 9.022], [-2.018, -2.108, 9.032], [-4.223, -2.147, 10.361], [-4.301, 2.113, 10.462], [-8.474, 2.288, 10.573], [-8.499, -2.109, 10.539], [-4.198, -6.446, 10.555], [-4.064, -4.23, 11.773], [-4.399, -0.066, 11.808], [-9.289, -4.234, 11.834], [-8.346, 0.095, 11.92], [-12.224, -4.153, 12.338], [-1.834, -3.506, 13.77], [-6.011, -1.268, 13.83], [-2.749, -0.234, 13.871], [-7.087, 1.796, 13.911], [-8.106, -5.537, 13.986], [-4.943, -4.559, 14.1], [-9.282, -2.38, 14.134], [-10.25, -4.503, 14.865], [-0.731, -1.4, 14.884], [-8.176, -0.299, 14.928], [-3.911, -2.408, 14.941], [-4.946, 0.802, 14.936], [-7.098, -3.41, 14.932], [-6.053, -6.594, 14.928], [-2.823, -5.55, 14.972], [-7.622, 3.45, 16.898], [-1.239, 0.258, 16.913], [-2.305, -1.862, 16.943], [-10.818, -2.933, 16.949], [-8.685, 1.32, 16.95], [-5.499, 2.399, 16.94], [-4.426, -0.79, 16.953], [-6.554, 0.27, 16.948], [-8.686, -3.974, 16.959], [-4.435, -6.116, 16.962], [-3.363, 1.333, 16.956], [-5.497, -2.906, 16.958], [-6.556, -5.031, 16.969], [-3.374, -3.982, 16.974], [-7.616, -1.85, 16.973], [-9.75, -0.8, 16.979], [-8.151, -5.568, 19.002], [-3.904, -7.704, 18.994], [-7.084, 1.861, 18.99], [-6.025, -1.323, 19.005], [-2.835, -0.265, 18.999], [-1.777, -3.451, 19.011], [-9.213, -2.393, 19.004], [-4.968, -4.516, 19.016], [-10.278, -4.512, 19.69], [-6.026, -6.638, 19.701], [-0.712, -1.327, 19.687], [-8.148, -0.265, 19.688], [-4.961, 0.801, 19.684], [-3.9, -2.39, 19.68], [-2.844, -5.581, 19.705], [-7.088, -3.448, 19.687], [-5.492, 2.393, 21.301], [-1.244, 0.262, 21.307], [-8.673, 1.327, 21.303], [-7.622, -1.86, 21.301], [-4.427, -0.795, 21.29], [-3.375, -3.979, 21.306], [-10.803, -2.926, 21.316], [-6.563, -5.038, 21.306], [-7.614, 3.449, 22.015], [-3.375, 1.33, 22.002], [-2.305, -1.86, 21.992], [-9.741, -0.8, 21.995], [-6.547, 0.264, 22.0], [-5.498, -2.913, 21.996], [-4.435, -6.108, 21.994], [-8.685, -3.98, 22.027]]}}, {"contact_face": "(110)", "contact_strains_percent": [-3.9, -5.8], "area_angstrom2": 90.2, "formula": "As25In46P26Si50Ti33", "electron_barrier_eV": -0.11, "hole_barrier_eV": 0.86, "interface_energy_J_per_m2": 0.78, "k_mesh": [4, 4, 1], "largest_force_eV_per_angstrom": 0.08, "relaxation_settled": true, "thickest_mixed_layer_angstrom": 0.6, "contact_atoms": 83, "contact_atoms_over_3.6_angstrom_from_the_semiconductors": 47, "structure_from_the_learned_potential": {"lattice_angstrom": [[-8.495, 4.248, 0.0], [-4.247, -8.496, 0.0], [3.55, -2.194, 41.02]], "species": ["Si", "Si", "Si", "Si", "Si", "Si", "Si", "Si", "Si", "Si", "Si", "Si", "Si", "Si", "Si", "Si", "Ti", "Ti", "Ti", "Ti", "Ti", "Ti", "Ti", "Ti", "P", "P", "P", "In", "P", "P", "P", "In", "In", "In", "In", "In", "As", "As", "As", "As", "As", "In", "In", "In", "In", "In", "P", "P", "P", "P", "P", "In", "In", "In", "In", "In", "As", "As", "As", "As", "As", "In", "In", "In", "In", "In", "P", "P", "P", "P", "P", "In", "In", "In", "In", "In", "As", "As", "As", "As", "As", "In", "In", "In", "In", "In", "P", "P", "P", "P", "P", "In", "In", "In", "In", "In", "As", "As", "As", "As", "As", "In", "In", "In", "In", "In", "P", "P", "P", "P", "P", "In", "In", "In", "In", "In", "As", "As", "Ti", "As", "As", "As", "Si", "Si", "Ti", "Ti", "Ti", "Ti", "Ti", "Ti", "Ti", "Ti", "Si", "Si", "Si", "Si", "Si", "Si", "Si", "Si", "Si", "Si", "Si", "Si", "Si", "Si", "Si", "Si", "Ti", "Ti", "Ti", "Ti", "Ti", "Ti", "Ti", "Ti", "Si", "Si", "Si", "Si", "Si", "Si", "Si", "Si", "Si", "Si", "Si", "Si", "Si", "Si", "Si", "Si", "Ti", "Ti", "Ti", "Ti", "Ti", "Ti", "Ti", "Ti"], "cartesian_positions_angstrom": [[-3.051, 0.792, -17.871], [-9.436, -1.34, -17.9], [-2.017, -2.415, -17.881], [-8.381, -4.5, -17.86], [-6.755, -2.22, -17.296], [-7.742, 1.0, -17.229], [-0.309, -0.025, -17.195], [-5.576, -5.382, -17.183], [-6.801, 3.089, -16.811], [-4.71, -3.252, -16.792], [-5.755, -0.153, -16.762], [-3.48, -6.449, -16.726], [-8.249, -6.235, -16.14], [-2.978, -0.945, -16.116], [-9.401, -3.042, -16.109], [-1.902, -4.187, -16.108], [-9.19, 2.276, -15.657], [-8.046, -0.919, -15.674], [-7.061, -4.003, -15.599], [-6.0, -7.258, -15.585], [-4.146, -4.839, -14.979], [-6.171, 1.549, -14.943], [-11.596, -3.894, -14.881], [-5.067, -1.723, -14.778], [-2.804, -2.724, -14.532], [-9.231, -4.824, -14.445], [-3.924, 0.543, -14.433], [-10.196, -1.608, -13.744], [-7.178, -2.146, -13.704], [-4.786, -6.726, -13.54], [-8.026, 2.27, -13.5], [-4.363, -4.005, -12.231], [-8.346, -3.956, -12.113], [-4.251, -0.753, -12.089], [-8.422, 0.12, -12.046], [-12.704, -4.286, -11.811], [-2.182, -4.187, -10.605], [-6.292, 0.01, -10.522], [-2.203, -0.074, -10.51], [-10.473, -4.168, -10.487], [-6.328, -4.269, -10.478], [-6.351, 2.151, -8.958], [-10.615, -2.029, -8.956], [-6.388, -6.416, -8.955], [-6.386, -2.106, -8.944], [-2.123, -2.155, -8.919], [-8.495, -6.372, -7.501], [-8.495, -2.124, -7.501], [-4.247, -6.372, -7.501], [-4.247, -2.124, -7.501], [-8.495, 2.124, -7.501], [-8.495, -4.248, -6.048], [-8.495, 0.0, -6.048], [-4.247, -4.248, -6.048], [-4.247, 0.0, -6.048], [0.0, 0.0, -6.048], [-10.618, -4.248, -4.501], [-10.618, 0.0, -4.501], [-6.371, -4.248, -4.501], [-6.371, 0.0, -4.501], [-2.124, 0.0, -4.501], [-6.371, 2.124, -2.952], [-10.618, -2.124, -2.952], [-6.371, -6.372, -2.952], [-6.371, -2.124, -2.952], [-2.124, -2.124, -2.952], [-8.495, -6.372, -1.5], [-8.495, -2.124, -1.5], [-4.247, -6.372, -1.5], [-4.247, -2.124, -1.5], [-8.495, 2.124, -1.5], [-8.495, -4.248, -0.047], [-8.495, 0.0, -0.047], [-4.247, -4.248, -0.047], [-4.247, 0.0, -0.047], [0.0, 0.0, -0.047], [-10.618, -4.248, 1.5], [-10.618, 0.0, 1.5], [-6.371, -4.248, 1.5], [-6.371, 0.0, 1.5], [-2.124, 0.0, 1.5], [-6.371, 2.124, 3.048], [-10.618, -2.124, 3.048], [-6.371, -6.372, 3.048], [-6.371, -2.124, 3.048], [-2.124, -2.124, 3.048], [-8.495, -6.372, 4.501], [-8.495, -2.124, 4.501], [-4.247, -6.372, 4.501], [-4.247, -2.124, 4.501], [-8.495, 2.124, 4.501], [-8.495, -4.248, 5.954], [-8.495, 0.0, 5.954], [-4.247, -4.248, 5.954], [-4.247, 0.0, 5.954], [0.0, 0.0, 5.954], [-10.618, -4.248, 7.501], [-10.618, 0.0, 7.501], [-6.371, -4.248, 7.501], [-6.371, 0.0, 7.501], [-2.124, 0.0, 7.501], [-6.352, 2.108, 9.037], [-10.784, -2.138, 9.043], [-6.307, -6.385, 9.105], [-6.416, -2.108, 8.98], [-2.073, -2.092, 9.065], [-8.573, -2.467, 10.32], [-4.276, -1.777, 10.39], [-4.242, 2.079, 10.488], [-8.404, 1.936, 10.552], [-4.267, -6.363, 10.717], [-4.423, -3.969, 11.468], [-8.846, -0.366, 11.577], [-8.521, -4.402, 12.027], [-4.224, 0.153, 12.169], [-7.934, 2.535, 13.034], [-1.434, 0.143, 13.191], [-2.394, -4.022, 13.173], [-4.076, -6.244, 13.488], [-6.147, -4.078, 13.575], [-7.23, -0.556, 13.656], [-10.566, -3.411, 13.965], [-5.356, 1.965, 14.372], [-4.291, -1.306, 14.482], [-9.473, -1.149, 14.814], [-1.912, -2.132, 14.848], [-3.059, 0.948, 14.911], [-8.371, -4.353, 14.912], [-6.486, -2.037, 15.553], [-7.564, 1.203, 15.566], [-4.404, -8.324, 15.569], [-5.524, -5.167, 15.736], [-3.198, -6.088, 16.052], [-5.263, 0.218, 16.101], [-4.122, -3.059, 16.09], [-10.577, -5.095, 16.091], [-10.002, 0.421, 16.679], [-8.909, -2.737, 16.712], [-2.582, -0.665, 16.753], [-7.851, -5.952, 16.767], [-9.002, 2.524, 17.176], [-7.937, -0.663, 17.183], [-5.83, -7.079, 17.238], [-6.902, -3.852, 17.251], [-11.548, -3.609, 17.784], [-6.247, 1.676, 17.85], [-4.097, -4.723, 17.875], [-5.145, -1.558, 17.82], [-10.278, -1.447, 18.381], [-9.245, -4.631, 18.375], [-2.839, -2.524, 18.409], [-3.934, 0.655, 18.392], [-7.351, -2.236, 19.099], [-6.287, -5.437, 19.114], [-8.415, 0.941, 19.09], [-0.968, -0.129, 19.107], [-6.103, -0.061, 19.616], [-5.041, -3.242, 19.632], [-7.166, 3.137, 19.62], [-3.969, -6.446, 19.628], [-3.354, -0.913, 20.279], [-2.276, -4.101, 20.281], [-8.659, -6.222, 20.269], [-9.728, -3.034, 20.267], [-6.639, -7.327, 20.734], [-1.326, -2.005, 20.737], [-7.71, -4.13, 20.725], [-8.754, -0.944, 20.733], [-12.384, -3.927, 21.38], [-7.075, 1.388, 21.366], [-4.949, -4.992, 21.362], [-6.018, -1.795, 21.367], [-11.136, -1.753, 21.9], [-10.076, -4.923, 21.902], [-3.705, -2.798, 21.895], [-4.774, 0.39, 21.913], [-8.209, -2.532, 22.619], [-7.136, -5.719, 22.603], [-9.258, 0.664, 22.626], [-1.815, -0.413, 22.645]]}, "structure_relaxed_in_r2scan": {"lattice_angstrom": [[-8.495, 4.248, 0.0], [-4.247, -8.496, 0.0], [3.516, -2.212, 41.075]], "species": ["Si", "Si", "Si", "Si", "Si", "Si", "Si", "Si", "Si", "Si", "Si", "Si", "Si", "Si", "Si", "Si", "Ti", "Ti", "Ti", "Ti", "Ti", "Ti", "Ti", "Ti", "P", "P", "P", "In", "P", "P", "P", "In", "In", "In", "In", "In", "As", "As", "As", "As", "As", "In", "In", "In", "In", "In", "P", "P", "P", "P", "P", "In", "In", "In", "In", "In", "As", "As", "As", "As", "As", "In", "In", "In", "In", "In", "P", "P", "P", "P", "P", "In", "In", "In", "In", "In", "As", "As", "As", "As", "As", "In", "In", "In", "In", "In", "P", "P", "P", "P", "P", "In", "In", "In", "In", "In", "As", "As", "As", "As", "As", "In", "In", "In", "In", "In", "P", "P", "P", "P", "P", "In", "In", "In", "In", "In", "As", "As", "Ti", "As", "As", "As", "Si", "Si", "Ti", "Ti", "Ti", "Ti", "Ti", "Ti", "Ti", "Ti", "Si", "Si", "Si", "Si", "Si", "Si", "Si", "Si", "Si", "Si", "Si", "Si", "Si", "Si", "Si", "Si", "Ti", "Ti", "Ti", "Ti", "Ti", "Ti", "Ti", "Ti", "Si", "Si", "Si", "Si", "Si", "Si", "Si", "Si", "Si", "Si", "Si", "Si", "Si", "Si", "Si", "Si", "Ti", "Ti", "Ti", "Ti", "Ti", "Ti", "Ti", "Ti"], "cartesian_positions_angstrom": [[-3.026, 0.792, -17.878], [-9.418, -1.335, -17.891], [-1.989, -2.4, -17.894], [-8.359, -4.493, -17.865], [-6.725, -2.211, -17.279], [-7.727, 1.007, -17.222], [-0.282, -0.021, -17.215], [-5.57, -5.365, -17.204], [-6.776, 3.097, -16.824], [-4.679, -3.238, -16.812], [-5.744, -0.152, -16.762], [-3.502, -6.445, -16.752], [-8.233, -6.23, -16.127], [-2.97, -0.935, -16.094], [-9.385, -3.053, -16.096], [-1.889, -4.18, -16.094], [-9.172, 2.302, -15.668], [-8.049, -0.918, -15.657], [-7.036, -4.018, -15.583], [-5.969, -7.247, -15.628], [-4.133, -4.807, -14.991], [-6.135, 1.565, -14.952], [-11.578, -3.878, -14.888], [-5.066, -1.744, -14.776], [-2.763, -2.701, -14.508], [-9.192, -4.832, -14.439], [-3.887, 0.543, -14.442], [-10.225, -1.616, -13.707], [-7.21, -2.116, -13.672], [-4.794, -6.678, -13.568], [-7.965, 2.301, -13.514], [-4.463, -4.002, -12.283], [-8.417, -3.919, -12.09], [-4.268, -0.832, -12.078], [-8.431, 0.177, -12.091], [-12.696, -4.232, -11.859], [-2.215, -4.214, -10.637], [-6.314, 0.01, -10.532], [-2.201, -0.087, -10.531], [-10.51, -4.191, -10.443], [-6.374, -4.285, -10.48], [-6.352, 2.125, -8.951], [-10.616, -2.027, -8.958], [-6.387, -6.438, -8.968], [-6.388, -2.113, -8.96], [-2.117, -2.178, -8.946], [-8.495, -6.372, -7.501], [-8.495, -2.124, -7.501], [-4.247, -6.372, -7.501], [-4.247, -2.124, -7.501], [-8.495, 2.124, -7.501], [-8.495, -4.248, -6.048], [-8.495, 0.0, -6.048], [-4.247, -4.248, -6.048], [-4.247, 0.0, -6.048], [0.0, 0.0, -6.048], [-10.618, -4.248, -4.501], [-10.618, 0.0, -4.501], [-6.371, -4.248, -4.501], [-6.371, 0.0, -4.501], [-2.124, 0.0, -4.501], [-6.371, 2.124, -2.952], [-10.618, -2.124, -2.952], [-6.371, -6.372, -2.952], [-6.371, -2.124, -2.952], [-2.124, -2.124, -2.952], [-8.495, -6.372, -1.5], [-8.495, -2.124, -1.5], [-4.247, -6.372, -1.5], [-4.247, -2.124, -1.5], [-8.495, 2.124, -1.5], [-8.495, -4.248, -0.047], [-8.495, 0.0, -0.047], [-4.247, -4.248, -0.047], [-4.247, 0.0, -0.047], [0.0, 0.0, -0.047], [-10.618, -4.248, 1.5], [-10.618, 0.0, 1.5], [-6.371, -4.248, 1.5], [-6.371, 0.0, 1.5], [-2.124, 0.0, 1.5], [-6.371, 2.124, 3.048], [-10.618, -2.124, 3.048], [-6.371, -6.372, 3.048], [-6.371, -2.124, 3.048], [-2.124, -2.124, 3.048], [-8.495, -6.372, 4.501], [-8.495, -2.124, 4.501], [-4.247, -6.372, 4.501], [-4.247, -2.124, 4.501], [-8.495, 2.124, 4.501], [-8.495, -4.248, 5.954], [-8.495, 0.0, 5.954], [-4.247, -4.248, 5.954], [-4.247, 0.0, 5.954], [0.0, 0.0, 5.954], [-10.618, -4.248, 7.501], [-10.618, 0.0, 7.501], [-6.371, -4.248, 7.501], [-6.371, 0.0, 7.501], [-2.124, 0.0, 7.501], [-6.322, 2.113, 9.044], [-10.776, -2.142, 9.044], [-6.29, -6.386, 9.102], [-6.403, -2.105, 8.985], [-2.068, -2.089, 9.087], [-8.56, -2.46, 10.308], [-4.282, -1.782, 10.418], [-4.217, 2.108, 10.492], [-8.381, 1.985, 10.55], [-4.256, -6.403, 10.688], [-4.41, -4.014, 11.444], [-8.825, -0.331, 11.527], [-8.474, -4.371, 12.053], [-4.138, 0.176, 12.173], [-8.014, 2.516, 13.07], [-1.425, 0.184, 13.16], [-2.366, -4.026, 13.128], [-4.053, -6.213, 13.518], [-6.102, -4.214, 13.578], [-7.282, -0.608, 13.662], [-10.595, -3.412, 14.069], [-5.358, 1.97, 14.4], [-4.325, -1.323, 14.473], [-9.5, -1.158, 14.824], [-1.955, -2.144, 14.858], [-3.052, 0.936, 14.905], [-8.372, -4.354, 14.908], [-6.471, -2.036, 15.601], [-7.545, 1.208, 15.578], [-4.423, -8.312, 15.59], [-5.512, -5.186, 15.767], [-3.198, -6.087, 16.076], [-5.248, 0.209, 16.113], [-4.097, -3.069, 16.098], [-10.588, -5.089, 16.096], [-10.006, 0.424, 16.687], [-8.894, -2.738, 16.732], [-2.575, -0.664, 16.777], [-7.862, -5.961, 16.774], [-9.01, 2.512, 17.179], [-7.948, -0.665, 17.186], [-5.837, -7.083, 17.261], [-6.903, -3.867, 17.268], [-11.57, -3.616, 17.807], [-6.256, 1.663, 17.859], [-4.112, -4.715, 17.909], [-5.15, -1.57, 17.842], [-10.289, -1.45, 18.392], [-9.251, -4.629, 18.397], [-2.842, -2.532, 18.447], [-3.934, 0.653, 18.425], [-7.368, -2.245, 19.114], [-6.307, -5.446, 19.135], [-8.426, 0.932, 19.106], [-0.991, -0.144, 19.127], [-6.096, -0.072, 19.633], [-5.045, -3.244, 19.664], [-7.167, 3.133, 19.639], [-3.974, -6.451, 19.655], [-3.364, -0.924, 20.317], [-2.289, -4.11, 20.322], [-8.67, -6.228, 20.303], [-9.735, -3.038, 20.294], [-6.654, -7.338, 20.761], [-1.342, -2.019, 20.758], [-7.726, -4.137, 20.748], [-8.768, -0.952, 20.751], [-12.41, -3.944, 21.418], [-7.097, 1.372, 21.393], [-4.975, -5.003, 21.402], [-6.041, -1.809, 21.409], [-11.151, -1.758, 21.937], [-10.09, -4.929, 21.942], [-3.723, -2.81, 21.951], [-4.78, 0.379, 21.948], [-8.239, -2.54, 22.635], [-7.162, -5.732, 22.631], [-9.283, 0.651, 22.638], [-1.842, -0.435, 22.671]]}}], "notes_on_the_results": {"notes": ["in cells 1 and 2 the two interfaces together are rich in the semiconductor's anions, as the search could choose among a face's endings and add atoms; a real contact with fewer to draw on could have another barrier", "at electron barriers under 0.10 eV the Fermi level is inside r²SCAN's own conduction band, whose electrons may hold the barrier up", "the search could add or remove atoms at the chemical potentials given, as if from a reservoir, and the interface energy includes what that gained; had the two crystals been their only source, with pure elements left over or the alloy's proportions shifted, the same cells would give 1.30 J/m², or less if those elements reacted in turn", "along (001) this ordered alloy is a stack of pure planes, and the search tried only three of each face's four endings, so which parent compound's layer meets the contact, and a surplus of up to a plane, may come from that limit or from only a slight preference"]}, "run_times": ["structure search with the learned potential PET-MAD, 2 runs (179 to 180 atoms): 1,107 to 1,555 s each on 16 vCPUs (AMD EPYC).", "r²SCAN relaxation in our DFT code, 2 runs (179 to 180 atoms): 211 to 317 s each on 16 vCPUs (AMD EPYC).", "r²SCAN single point in our DFT code (179 atoms): 305 s on 60 vCPUs (AMD EPYC).", "r²SCAN single point in our DFT code (180 atoms): 337 s on 60 vCPUs (Intel Xeon)."]}